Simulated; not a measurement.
{"formula": "Mo3Al2C", "space_group": "P4_132", "property": "pair of antisites", "of": {"defect": "Al and Mo on each other's sites", "charge": 0}, "method": {"name": "r²SCAN supercell, relaxed in a fixed cell", "program": "dft", "known_error": "It wasn't checked against measurement; in seven tests a larger cell changed it by up to 0.34 eV, and may change it by more where the two atoms aren't neighbours or leave their sites."}, "notes": ["Two nearby atoms of unlike elements, from among Al and Mo, were exchanged in a supercell of 48 atoms that repeats every 9.7 Å, and all atoms were relaxed in the fixed cell."], "values": {"energy_to_exchange_two_nearby_atoms_eV": 0.67}, "structure": {"cell": {"a": 6.853}, "sites": [["Mo", "12d", 0.125, 0.2015, 0.4515], ["Al", "8c", 0.0668, 0.0668, 0.0668], ["C", "4a", 0.375, 0.375, 0.375]], "relaxed_in": "r²SCAN", "starting_structure": "a calculated one from the Materials Project"}, "ground_state": {"method": "r²SCAN", "program": "dft", "energy_above_hull_meV_per_atom": 61, "magnetic_order": "none"}, "notes_on_the_results": {"notes": ["The cheapest pair is Al–Mo (2.82 Å), whose exchange takes 0.67 eV.", "The mean distance to the atoms that were nearest to each site goes from 2.73 to 2.75 Å with Mo on Al's site (4 Al and 5 Mo, which end at 2.54 to 2.96 Å) and from 2.15 to 2.13 Å with Al on Mo's site (2 C).", "The swap is set against the supercell relaxed without it, which lies 0.06 eV under the undistorted crystal. A learned potential (PET-OMat) gave DFT its first guesses, and found no other low minimum by pushing the atoms around this pair, leaving aside any in which it goes back. Also relaxed: Al–Mo (2.91 Å), 0.18 eV higher. That comparison is only on the relaxation's coarser k-points."]}, "run_times": {"this_property": ["The learned potential PET-OMat, relaxations of a supercell with an antisite pair (48 atoms, 2 defect positions): 18 s on 16 vCPUs (Intel Xeon).", "r²SCAN relaxation in a fixed cell, 2 runs (48 atoms, 3×3×3 k-mesh, 9 steps): 88 s to 7.4 min each on 16 vCPUs (Intel Xeon).", "r²SCAN relaxation in a fixed cell (48 atoms, 3×3×3 k-mesh, 7 steps): 4 s on one H100 GPU.", "r²SCAN single point, 2 runs (48 atoms): 57 s (3×3×3 k-mesh, spin-polarised) and 3.5 min (6×6×6 k-mesh) on 16 vCPUs (AMD EPYC).", "r²SCAN single point, 2 runs (48 atoms): 4 s (3×3×3 k-mesh, spin-polarised) and 7 s (6×6×6 k-mesh) on one H100 GPU.", "r²SCAN single point, 4 runs: from 6 s (24 atoms, 54 k-points) to 3.1 min (48 atoms, 3×3×3 k-mesh, spin-polarised) on 4 vCPUs, summing to 6.4 min.", "Together these used 4.0 vCPU-hours and 15 s of an H100.", "Its runs, timed or not, include those on the perfect crystal."]}}